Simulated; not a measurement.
{"formula": "BaMg2V2O8", "space_group": "I4_1/acd", "property": "elastic stiffness", "method": {"name": "r²SCAN, from the stresses under strains of about 1% with the atoms relaxed, at 0 K", "program": "dft", "known_error": "In our tests of r²SCAN on semiconductors and insulators without moments, the bulk modulus was typically 6% from the measured one (167 crystals), and the shear modulus 4%, mostly too high (57)."}, "notes": ["The constants are the independent ones, in Voigt's notation, with x along a and y in the plane of a and b.", "The first three moduli are a polycrystal's, as Hill's means of Reuss's and Voigt's bounds, and they give the sound speeds and the Debye temperature. The hydrostatic bulk modulus is a single crystal's, in the limit of zero pressure. The minimum conductivity is Cahill's estimate of what vibrations alone would carry in the same solid fully disordered, at high temperature, and isn't the crystal's.", "An elastically stable crystal can still have unstable vibrations.", "The remaining notes are on the crystal's structure and ground state.", "In our tests on thirteen oxides of pentavalent V, the gap in r²SCAN was from 13% narrower than the measured one to 30% wider, and more often wider."], "values": {"bulk_modulus_GPa": 93.0, "shear_modulus_GPa": 53.7, "young_modulus_GPa": 135, "poisson_ratio": 0.26, "elastically_stable": true, "elastic_constants_GPa": {"C11": 158, "C12": 75.9, "C13": 55.5, "C33": 149, "C44": 62.5, "C66": 53.7}, "density_g_per_cm3": 4.24, "hydrostatic_bulk_modulus_GPa": 92.6, "bulk_modulus_bounds_GPa": [92.6, 93.3], "shear_modulus_bounds_GPa": [53.1, 54.3], "universal_anisotropy_index": 0.13, "bulk_over_shear_modulus": 1.73, "young_moduli_along_x_y_z_GPa": [116, 116, 123], "linear_compressibilities_along_x_y_z_per_TPa": [3.25, 3.25, 4.29], "longitudinal_sound_speed_km_per_s": 6.23, "transverse_sound_speed_km_per_s": 3.56, "mean_sound_speed_km_per_s": 3.95, "debye_temperature_K": 507, "minimum_lattice_thermal_conductivity_W_per_m_K": 1.4}, "structure": {"origin_choice": 2, "cell": {"a": 12.41, "c": 8.459}, "sites": [["Ba", "8a", 0, 0.25, 0.375], ["Mg", "16f", 0.168, 0.418, 0.125], ["V", "16e", 0.0809, 0, 0.25], ["O", "32g", 0.0017, 0.087, 0.654], ["O", "32g", 0.1588, 0.073, 0.3825]], "relaxed_in": "r²SCAN", "starting_structure": "a measured one from the Crystallography Open Database"}, "ground_state": {"method": "r²SCAN", "program": "dft", "energy_above_hull_meV_per_atom": 0, "magnetic_order": "none"}, "run_times": {"this_property": ["r²SCAN relaxation in a fixed cell for the elastic constants, 5 runs (52 atoms, 32 k-points): from 15 s (2 steps) to 45 s (5 steps) on 16 vCPUs (AMD EPYC), summing to 2.6 min."]}}